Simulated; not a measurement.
{"formula": "ZrTiSb", "space_group": "I4/mmm", "property": "a calculation that gave no result", "of": {"calculation": "magnetocrystalline anisotropy", "settings": {"functional": "r2SCAN", "self-consistent": false}}, "method": {"name": "magnetocrystalline anisotropy, for the crystal as relaxed in r²SCAN", "program": "dft"}, "caution": "The crystal's structure or ground state is in some doubt; see the notes after the results.", "structure": {"cell": {"a": 4.001, "c": 15.495}, "sites": [["Zr", "4e", 0, 0, 0.1775], ["Ti", "4c", 0, 0.5, 0], ["Sb", "4e", 0, 0, 0.3688]], "relaxed_in": "r²SCAN", "starting_structure": "a calculated one from the Open Quantum Materials Database"}, "ground_state": {"method": "r²SCAN", "program": "dft", "energy_above_hull_meV_per_atom": 0, "magnetic_order": "antiferromagnetic"}, "notes_on_the_results": {"notes": ["The anisotropy is not settled, since the spins' response to spin–orbit coupling could not be solved.", "The remaining notes are on the crystal's structure and ground state.", "Only some starts reach its moments, and DFT often gives such a metal moments that the real one lacks, so this one's may not be real.", "In its magnetic order, a distortion strains the crystal by up to 0.5% and shifts atoms by up to 0.02 Å, which is averaged out in the structure that is given."]}, "run_times": {"this_calculation": ["r²SCAN single point with force-theorem magnetic anisotropy, stopped by an error (12 atoms, 200 k-points, spin-polarised): 1.9 min on 16 vCPUs (AMD EPYC)."]}}